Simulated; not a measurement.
{"material": "amorphous Al₆₁Zr₃₂Nb₇ oxide", "family": "amorphous high-κ oxides", "design": {"base": "Al", "second": "Nb", "second_percent": 7, "third": "Zr", "third_percent": 32, "fourth": null, "fourth_percent": 0, "nitrogen": 0}, "nominal_atomic_percent": {"Al": 22.34, "Nb": 2.56, "O": 63.37, "Zr": 11.72}, "method": "One cell of this glass, which learned potentials quenched from the melt and DFT then relaxed. One cell's values scatter about the glass's. Springs kept the hot anions from pairing. So fast a quench leaves more disorder than a real glass has, and the composition may really crystallise or unmix. VASP then calculated the cells in r²SCAN+rVV10 at one k-point, without spin. A cell counts as relaxed if no force is over 0.15 eV/Å. A learned potential proposes how the ions follow a strain or a field, and directions in which it slides are pinned. That can leave one cell's modulus a fifth too high. The moduli are Voigt's averages, an upper bound. Neighbours are counted within 1.32 times the cation's usual distance to its three nearest anions, and their means are over the cations. The mean bond length averages each kind of bond's median. The formation energy is from the elements' crystals and molecules, whose runs had their own cutoff and k-meshes, with no correction. The electrons' responses are plain r²SCAN's. The spectrum is of independent electrons on a finer mesh, with the empty bands raised by HSE06's shift. Tauc's line is fitted where α is 30,000 to 200,000 per cm, and no gap is given where it ends well below the cells' lowest transitions. The index is at 633 nm, from ε∞ in a finite field, with that spectrum's dispersion.", "check_against_measurements": {"summary": "Against measurements on dense films and bulk glasses of oxides and oxynitrides, this method's mean error, and its root-mean-square error in a change, were: density 1% low and 5% (45 cases); Young's modulus 18% low and 21% (29 cases); index 1% high and 3% (34 cases); dielectric constant κ 3% low and 37% (76 cases); Tauc gap 13% low and 23% (31 cases, and 1 with no value). Over amorphous materials of all sorts, they were 1% high and 2% for 50 bond lengths, and 1% high and 13% for 53 coordination numbers. No formation energy or thermal conductivity was compared.", "properties": {"density": {"bar": "met", "least_change_taken_as_resolved": "12%"}, "Young's modulus": {"bar": "missed, with an error in a change of 21% (23% among films), against a bar of 11% and 64% for predicting no change", "least_change_taken_as_resolved": "26%"}, "refractive index": {"bar": "missed, with an error in a change of 4.1% among films, against a bar of 3.5% and 19% for predicting no change", "least_change_taken_as_resolved": "7%"}, "dielectric constant κ": {"bar": "missed, with an error in a change of 37% (45% among films), against a bar of 15% and 90% for predicting no change", "least_change_taken_as_resolved": "57%"}, "Tauc gap": {"bar": "missed, with an error in a change of 23%, against a bar of 9% and 39% for predicting no change", "least_change_taken_as_resolved": "26%"}, "mean bond length": {"bar": "missed, with an error in a change of 2.7% among films, against a bar of 2% and 22% for predicting no change", "least_change_taken_as_resolved": "4%"}, "mean coordination number": {"bar": "missed, with an error in a change of 13% (15% among films), against a bar of 10% and 69% for predicting no change", "least_change_taken_as_resolved": "17%"}}}, "known_limit": "In the comparison with measurements, five of nine films with much La or Zr had a calculated κ of 1.6 to 1.8 times the measured one, though two of LaLuO₃ had a third too little. So a rise in κ that comes from adding either may not be real.", "atoms_in_the_cell": {"Al": 22, "Nb": 2, "O": 62, "Zr": 12}, "density_g_per_cm3": 4.312, "youngs_modulus_gpa": 157.441, "mean_coordination": 5.417, "mean_bond_length_angstrom": 1.959, "formation_energy_ev_per_atom": -3.336, "bulk_modulus_gpa": 127.147, "shear_modulus_gpa": 60.853, "failures": [], "structure_from_the_learned_potential": {"cubic_cell_side_angstrom": 10.33, "positions_angstrom": {"Al": [[5.628, 9.658, 3.127], [4.342, 2.022, 1.81], [3.688, 4.812, 5.943], [7.549, 8.835, 0.795], [0.5, 8.073, 1.677], [1.926, 3.532, 3.707], [3.734, 7.256, 2.534], [4.98, 4.624, 3.705], [8.87, 6.518, 10.19], [4.499, 9.918, 0.475], [1.478, 1.632, 1.601], [2.344, 7.804, 10.174], [8.721, 7.365, 7.648], [7.7, 8.238, 4.942], [3.847, 9.786, 8.007], [1.813, 5.432, 8.01], [0.516, 3.017, 9.298], [9.551, 3.621, 6.912], [7.306, 1.372, 1.237], [6.228, 2.885, 6.405], [1.384, 8.284, 7.413], [8.576, 0.681, 6.248]], "Nb": [[9.293, 10.116, 3.044], [1.561, 1.221, 6.424]], "O": [[3.396, 0.925, 7.032], [6.037, 8.642, 4.568], [0.469, 1.508, 0.114], [7.343, 7.032, 0.713], [6.203, 3.637, 4.787], [0.524, 2.83, 2.676], [4.273, 0.287, 3.814], [3.454, 4.064, 4.402], [8.673, 6.879, 4.338], [0.986, 8.938, 0.064], [7.421, 7.595, 6.528], [7.924, 0.28, 10.303], [8.347, 5.872, 8.551], [6.156, 2.444, 8.314], [2.204, 5.713, 6.311], [1.212, 4.07, 0.331], [7.323, 9.377, 2.54], [7.175, 2.89, 0.494], [6.407, 5.717, 3.277], [1.743, 2.227, 8.241], [0.787, 0.284, 2.652], [0.387, 8.184, 3.498], [9.713, 4.798, 5.5], [1.733, 2.546, 5.206], [9.007, 8.136, 9.268], [0.417, 4.405, 8.014], [8.448, 4.271, 2.97], [6.103, 9.042, 10.033], [4.925, 5.907, 5.322], [10.252, 6.544, 1.053], [2.281, 7.927, 1.771], [5.388, 3.432, 2.337], [3.57, 6.507, 0.125], [3.059, 8.55, 6.916], [6.936, 1.242, 6.292], [3.388, 7.902, 4.177], [7.716, 3.93, 6.789], [5.651, 0.754, 1.603], [1.597, 7.046, 8.707], [5.467, 9.443, 7.341], [0.891, 9.936, 7.859], [8.49, 1.344, 2.582], [8.699, 9.789, 4.902], [4.584, 0.655, 9.256], [5.067, 6.785, 7.838], [9.851, 1.887, 6.301], [3.097, 0.549, 1.419], [10.279, 7.525, 6.652], [9.333, 9.088, 1.393], [2.802, 2.878, 2.221], [5.906, 5.071, 10.07], [3.989, 5.56, 2.376], [4.545, 3.535, 6.822], [1.582, 10.131, 5.208], [1.116, 5.223, 3.4], [9.142, 2.781, 8.685], [8.67, 4.769, 0.393], [8.541, 10.194, 7.801], [4.728, 8.633, 1.915], [3.63, 8.831, 9.573], [3.075, 4.496, 8.837], [4.116, 2.797, 0.136]], "Zr": [[6.852, 4.73, 1.581], [7.512, 3.93, 9.033], [4.82, 7.783, 6.041], [10.161, 4.528, 1.885], [9.952, 10.102, 9.506], [3.829, 2.529, 8.457], [6.614, 0.366, 8.39], [2.59, 9.673, 3.489], [7.74, 4.972, 4.737], [5.372, 7.056, 9.666], [0.346, 6.53, 4.816], [3.249, 4.517, 0.633]]}}, "structure_relaxed_by_dft": {"cubic_cell_side_angstrom": 10.334, "positions_angstrom": {"Al": [[5.632, 9.645, 3.118], [4.344, 2.011, 1.817], [3.695, 4.827, 5.95], [7.569, 8.832, 0.772], [0.501, 8.085, 1.674], [1.925, 3.537, 3.716], [3.737, 7.259, 2.526], [4.982, 4.621, 3.708], [8.872, 6.513, 10.198], [4.498, 9.925, 0.473], [1.476, 1.63, 1.606], [2.346, 7.805, 10.18], [8.721, 7.385, 7.66], [7.708, 8.24, 4.95], [3.856, 9.786, 8.008], [1.818, 5.438, 8.023], [0.52, 3.024, 9.3], [9.551, 3.627, 6.924], [7.307, 1.379, 1.228], [6.227, 2.885, 6.407], [1.385, 8.298, 7.416], [8.588, 0.679, 6.252]], "Nb": [[9.278, 10.12, 3.037], [1.563, 1.227, 6.441]], "O": [[3.404, 0.922, 7.038], [6.045, 8.639, 4.561], [0.471, 1.512, 0.11], [7.346, 7.03, 0.718], [6.211, 3.629, 4.786], [0.523, 2.829, 2.687], [4.273, 0.278, 3.797], [3.452, 4.08, 4.408], [8.672, 6.881, 4.349], [0.993, 8.945, 0.059], [7.419, 7.613, 6.54], [7.927, 0.289, 10.3], [8.354, 5.882, 8.552], [6.151, 2.443, 8.315], [2.211, 5.725, 6.32], [1.213, 4.065, 0.332], [7.335, 9.38, 2.532], [7.173, 2.9, 0.496], [6.411, 5.718, 3.286], [1.744, 2.223, 8.247], [0.781, 0.279, 2.647], [0.373, 8.196, 3.492], [9.713, 4.8, 5.512], [1.741, 2.548, 5.215], [8.99, 8.147, 9.293], [0.429, 4.403, 8.012], [8.457, 4.281, 2.97], [6.117, 9.042, 10.022], [4.943, 5.907, 5.327], [10.248, 6.552, 1.057], [2.282, 7.928, 1.768], [5.386, 3.426, 2.34], [3.563, 6.503, 0.123], [3.06, 8.557, 6.918], [6.95, 1.247, 6.302], [3.387, 7.904, 4.173], [7.709, 3.94, 6.797], [5.657, 0.746, 1.593], [1.6, 7.055, 8.708], [5.475, 9.446, 7.336], [0.894, 9.949, 7.867], [8.493, 1.353, 2.571], [8.701, 9.794, 4.905], [4.591, 0.651, 9.258], [5.056, 6.786, 7.842], [9.853, 1.894, 6.311], [3.1, 0.549, 1.41], [10.279, 7.541, 6.662], [9.34, 9.102, 1.38], [2.804, 2.871, 2.231], [5.891, 5.071, 10.08], [4.0, 5.562, 2.373], [4.549, 3.544, 6.825], [1.571, 10.129, 5.225], [1.117, 5.225, 3.406], [9.144, 2.791, 8.693], [8.674, 4.768, 0.389], [8.55, 10.186, 7.8], [4.744, 8.623, 1.898], [3.636, 8.83, 9.575], [3.077, 4.493, 8.846], [4.13, 2.788, 0.139]], "Zr": [[6.858, 4.733, 1.589], [7.505, 3.941, 9.037], [4.831, 7.785, 6.042], [10.163, 4.529, 1.885], [9.962, 10.117, 9.515], [3.845, 2.529, 8.462], [6.622, 0.362, 8.392], [2.575, 9.672, 3.51], [7.739, 4.973, 4.752], [5.37, 7.061, 9.675], [0.345, 6.53, 4.819], [3.27, 4.508, 0.64]]}}, "run_times": ["melt and quench on the learned potential PET-MAD-S 1.6 (with VASP's single points, to correct its pressure), 6 runs (98 to 104 atoms): 6,893 to 7,285 s each on 4 vCPUs (AMD EPYC).", "r²SCAN+rVV10 relaxation in VASP, 6 runs (98 to 104 atoms): 303 to 701 s each on 16 vCPUs (AMD EPYC, Intel Xeon).", "r²SCAN response to a field in VASP, 4 runs (98 to 104 atoms): 805 to 1,572 s each on 16 vCPUs (AMD EPYC, Intel Xeon).", "r²SCAN+rVV10 force constants in VASP, 4 runs (98 to 104 atoms): 508 to 655 s each on 16 vCPUs (AMD EPYC, Intel Xeon).", "r²SCAN+rVV10 elastic constants in VASP, 6 runs (98 to 104 atoms): 632 to 1,185 s each on 16 vCPUs (AMD EPYC, Intel Xeon).", "HSE06 levels in VASP, 4 runs (98 to 104 atoms): 179 to 333 s each on 16 vCPUs (AMD EPYC, Intel Xeon).", "r²SCAN optical spectrum in VASP, 4 runs (98 to 104 atoms): 473 to 552 s each on 16 vCPUs (AMD EPYC, Intel Xeon)."]}